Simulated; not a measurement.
{"material": "A free film of monoclinic (P2₁/c) HfO2 with (010) faces, 6 layers of cations thick, at its crystal's own lattice, with 1 × (HCl taken up) on each face of the cell", "series": ["A free film of monoclinic (P2₁/c) HfO2 with (010) faces, 6 layers of cations thick, at its crystal's own lattice, with both faces ended alike. What changes is the ending.", "A free film of HfO2 with faces that come from the fluorite cube's {100}, 6 layers of cations thick, at its crystal's own lattice, with 1 × (HCl taken up) on each face of the cell. What changes is the phase and its face.", "A free film of a compound in the phase monoclinic (P2₁/c) with (010) faces, 6 layers of cations thick, at its crystal's own lattice, with 1 × (HCl taken up) on each face of the cell. What changes is the compound.", "A free film of monoclinic (P2₁/c) HfO2 with (010) faces, 6 layers of cations thick, at its crystal's own lattice, with n × (HCl taken up) on each face of the cell. What changes is the number n."], "method": "Plane-wave PAW DFT in VASP 6.6.1, with static nuclei and a 600 eV cutoff, on a neutral periodic film of Hf12O24H2Cl2 with 14 Å of vacuum and a dipole correction. It was cut from the crystal's r²SCAN+rVV10 structure (indexed on a cell of 5.087, 5.183 and 5.249 Å at 90.0°, 99.3° and 90.0°), with a face of 5.087 × 5.249 Å at 80.7°. Energies are on a 2×2 k-mesh that is shifted off Γ. Levels are on a 2×2 one with Γ, which can miss a band's edge, and so are HSE06's energies, as differences from r²SCAN+rVV10's. One-shot HSE06 is HSE06's energy and levels on r²SCAN+rVV10's orbitals, without self-consistency. There is no vibrational energy, substrate or electrode. The learned potential PET-MAD, with an electrostatic term of ours, relaxed 580 arrangements of a face on 2 cuts of the crystal, with the inside held, and then 56 whole films. With its steps, r²SCAN+rVV10 relaxed 4 structures, and this is the lowest that keeps the phase. The others ended +1.12, +1.20 and +1.21 eV from it. No larger cell was searched, and no other phase unless the film fell into it. Every atom was free, with no symmetry. The other functionals' values are single points on that structure and on its crystal's. By our own marks, a film keeps its phase if at most a twentieth of its middle layers' bonds break, as few are new, and as vectors they lie within 0.42 Å of the crystal's on average. A bond that moves by over 1.2 Å counts as broken.", "known_errors": ["We have no measured energy for this sort of ending.", "The crystals' ionisation energies in HSE06, one-shot or self-consistent, against 9 from photoemission on oxides and GaN: 7% off on average (our mark is 10%), and 3 are too large in size; the changes between them are 71% off (mark 50%), and 24 of 27 go the right way. This missed our marks.", "A search with twice the effort, from another seed, found a lower form, by over 0.02 J/m², in 3 of 34 films with an ending or moved ions that keep their phase. The largest gain was 0.09 J/m², or 8% of their mean surface energy.", "The records give the forms so found, but a film with no such start may have missed as much.", "With hydrogen on the faces, the levels depend on which of several nearly tied arrangements is lowest. In 33 of our first 94 watered films with several forms, those within 0.1 eV of each other differed by over 0.5 eV in the vacuum's step, and by up to 1.9 eV, or 30% of an ionisation energy.", "In PBEsol, Quantum ESPRESSO's energies for each area differ from VASP's by 1.1% on average, in 82 of our bare films.", "On average over the 348 of our bare HfO2 films that had both, one-shot HSE06 differs from self-consistent HSE06 by 0.3% in the energy for each area, +0.05 eV (+0.6%) in the ionisation energy and +0.13 eV (+2.5%) in the gap.", "Another code, our DFT code, with its own PAW files, puts the polar, antipolar and tetragonal crystals' r²SCAN+rVV10 energies over the monoclinic's within 2.1 meV per cation of VASP's, and within 3.5%."], "thickness_at_the_crystal's_density_nm": 1.55, "r²SCAN+rVV10_phase": "Of the 50 bonds that its middle has as cut, it has broken 0, and it has made 0 new. As vectors they lie 0.03 Å from the crystal's. The coordination there is 6.8. So it keeps its phase.", "energies": {"about": "The film's energy over that of its crystal and the gases, for the area of its two faces, so it's their mean. The cell takes up 2 HCl, as free molecules at 0 K.", "surface_energy_J_per_m2": {"r²SCAN+rVV10": 0.633, "r²SCAN": 0.463, "PBEsol": 0.409, "LDA": 0.475, "one-shot HSE06": 0.347, "HSE06": 0.34, "spread_as_percent_of_the_main_value": 46}, "the_compound's_usual_phase": "monoclinic (P2₁/c)", "the_film's_energy_over_that_phase's_crystal_and_the_gases_meV_per_cation": {"r²SCAN+rVV10": 173.6, "r²SCAN": 127.0, "PBEsol": 112.2, "LDA": 130.2, "one-shot HSE06": 95.1, "HSE06": 93.3}, "coverage": "3.80 × (HCl taken up) per nm²", "energy_of_the_change_from_the_bare_film_eV": {"for": "each (HCl taken up)", "r²SCAN+rVV10": -1.912, "r²SCAN": -1.809, "PBEsol": -1.758, "LDA": -2.069, "one-shot HSE06": -1.785, "HSE06": -1.794, "methods_agree_on_the_sign": "yes"}}, "r²SCAN+rVV10_stress": {"about": "The film's stress beyond its crystal's, as the mean of its two faces. It's positive where a face would shrink, and x is along the cell's first axis.", "surface_stress_N_per_m": {"xx": -0.94, "yy": -1.51, "xy": -0.94}}, "levels_eV": {"the_top's_vacuum_over_the_bottom's": {"r²SCAN+rVV10": 0.0, "r²SCAN": 0.0, "PBEsol": 0.0, "LDA": 0.0, "HSE06": 0.0}, "about_the_edges": "Against the vacuum beside each face. The film's own edges are its last filled and first empty levels, wherever in the film they lie. The crystal's edges are those of the bulk, placed by the mean potential at the middle layers' cations, so they leave out surface states and confinement.", "the_film's_own_edges": {"r²SCAN+rVV10": {"top": {"ionisation_energy": 8.4, "electron_affinity": 3.59}, "bottom": {"ionisation_energy": 8.4, "electron_affinity": 3.59}, "gap": 4.81}, "one-shot HSE06": {"top": {"ionisation_energy": 9.14, "electron_affinity": 3.12}, "bottom": {"ionisation_energy": 9.14, "electron_affinity": 3.13}, "gap": 6.02}, "HSE06": {"top": {"ionisation_energy": 9.14, "electron_affinity": 3.22}, "bottom": {"ionisation_energy": 9.14, "electron_affinity": 3.22}, "gap": 5.92}}, "the_crystal's_edges": {"r²SCAN+rVV10": {"top": {"ionisation_energy": 8.28, "electron_affinity": 3.73}, "bottom": {"ionisation_energy": 8.28, "electron_affinity": 3.73}, "gap": 4.55}, "one-shot HSE06": {"top": {"ionisation_energy": 9.02, "electron_affinity": 3.26}, "bottom": {"ionisation_energy": 9.02, "electron_affinity": 3.27}, "gap": 5.75}, "HSE06": {"top": {"ionisation_energy": 9.01, "electron_affinity": 3.36}, "bottom": {"ionisation_energy": 9.02, "electron_affinity": 3.36}, "gap": 5.66}}, "change_in_the_crystal's_ionisation_energy_from_the_bare_film_as_the_faces'_mean": {"r²SCAN+rVV10": 0.01, "one-shot HSE06": 0.02, "HSE06": 0.0, "methods_agree_on_the_sign": "too close to tell"}}, "r²SCAN+rVV10_structure": {"about": "Coordinations are Hoppe's effective ones, with their weighted bond lengths. An anion's charge is Bader's, with its hydrogens'. A face's anions are those down to 1.2 Å under its outer layer of cations.", "space_group_within_0.05_A": "P-1", "its_cut_leaves_two_like_faces": true, "the_crystal": {"coordination": 6.8, "bond_A": 2.125, "bader_charge_e": 2.65, "anions": ["4 O on 3 cations at 2.08 Å, -1.30 e", "4 O on 4 cations at 2.19 Å, -1.35 e"]}, "layers_of_cations_from_the_top": {"coordination": [5.9, 6.8, 6.8, 6.8, 6.8, 5.9], "bond_A": [2.117, 2.122, 2.124, 2.124, 2.122, 2.117], "bader_charge_e": [2.59, 2.65, 2.65, 2.65, 2.65, 2.59]}, "each_face's_anions_and_any_foreign_ones_inside": {"top": ["1 Cl on 1 cation at 2.34 Å, -0.65 e", "3 O on 3 cations at 2.08 Å, -1.28 e", "1 OH on 2 cations at 2.12 Å, -0.66 e"], "bottom": ["1 Cl on 1 cation at 2.34 Å, -0.65 e", "3 O on 3 cations at 2.08 Å, -1.28 e", "1 OH on 2 cations at 2.12 Å, -0.65 e"]}, "cell_A": [[5.087, 0.0, 0.0], [0.849, 5.18, 0.0], [0.0, 0.0, 33.3]], "fractional_positions": {"Cl": "0.7052 0.3001 0.7905; 0.2965 0.7009 0.2095", "Hf": "0.7085 0.2132 0.7214; 0.7166 0.7069 0.6626; 0.2854 0.2929 0.6490; 0.2752 0.7925 0.5845; 0.7239 0.2069 0.5711; 0.7218 0.7080 0.5065; 0.2774 0.2923 0.4935; 0.2754 0.7934 0.4289; 0.7240 0.2078 0.4155; 0.7139 0.7074 0.3511; 0.2826 0.2935 0.3374; 0.2909 0.7872 0.2786", "H": "0.1250 0.7919 0.7113; 0.8742 0.2084 0.2888", "O": "0.9336 0.8500 0.7105; 0.4634 0.5075 0.6945; 0.4646 0.0180 0.6913; 0.9550 0.3499 0.6848; 0.0749 0.6636 0.6316; 0.5548 0.9792 0.6172; 0.5594 0.4814 0.6154; 0.0714 0.1627 0.6032; 0.9267 0.8378 0.5529; 0.4460 0.5184 0.5404; 0.4454 0.0186 0.5375; 0.9262 0.3374 0.5246; 0.0731 0.6629 0.4754; 0.5539 0.9817 0.4625; 0.5532 0.4819 0.4596; 0.0726 0.1625 0.4471; 0.9279 0.8376 0.3968; 0.4398 0.5189 0.3846; 0.4445 0.0211 0.3828; 0.9244 0.3367 0.3685; 0.0443 0.6504 0.3152; 0.5346 0.9824 0.3088; 0.5359 0.4928 0.3056; 0.0657 0.1503 0.2895"}}, "notes_on_the_results": {"doubts": ["It lies on another cut of the crystal than the one that breaks the fewest bonds, on which it ended higher or left its phase. Its cut leaves part of a rumpled layer on each face, so each of its layers here joins parts of two. Like films may lie on either cut, and a difference between them can be mainly due to that.", "The bare film that its change counts from lies on another cut of the crystal, so that change includes rearranging the film from one cut to the other."]}, "run_times": ["a crystal's r²SCAN+rVV10 relaxation in VASP, with steps from PET-MAD (12 atoms): 473 s on 16 vCPUs (AMD EPYC).", "a search of the faces with the learned potential PET-MAD, 6 runs (36 to 40 atoms): 112 to 227 s each on 16 vCPUs (AMD EPYC, Intel Xeon).", "a film's r²SCAN+rVV10 relaxation in VASP, with steps from PET-MAD, 5 runs (36 to 40 atoms): 407 to 921 s each on 16 vCPUs (AMD EPYC, Intel Xeon).", "relaxations with the learned potential PET-MAD, 4 runs (36 to 40 atoms): 19 to 27 s each on 8 vCPUs (AMD EPYC, Intel Xeon).", "a film's single points in VASP, in r²SCAN+rVV10, r²SCAN, PBEsol and the LDA, with Bader's charges by critic2, 2 runs (36 to 40 atoms): 526 to 865 s each on 16 vCPUs (AMD EPYC, Intel Xeon).", "a film's one-shot HSE06 single point in VASP, after one in r²SCAN+rVV10, 2 runs (36 to 40 atoms): 325 to 381 s each on 16 vCPUs (AMD EPYC, Intel Xeon).", "a film's HSE06 single point in VASP, after one in r²SCAN+rVV10, 2 runs (36 to 40 atoms): 2,075 to 3,281 s each on 32 vCPUs (AMD EPYC, Intel Xeon).", "a crystal's single points in VASP, in r²SCAN+rVV10, r²SCAN, PBEsol and the LDA, with Bader's charges by critic2 (12 atoms): 205 s on 8 vCPUs (AMD EPYC).", "a crystal's one-shot HSE06 single point in VASP, after one in r²SCAN+rVV10, 2 runs (12 atoms): 109 to 135 s each on 8 vCPUs (AMD EPYC).", "a crystal's HSE06 single point in VASP, after one in r²SCAN+rVV10 (12 atoms): 406 s on 16 vCPUs (Intel Xeon).", "a crystal's single points in VASP, in r²SCAN+rVV10, r²SCAN, PBEsol and the LDA, with Bader's charges by critic2 (12 atoms): 176 s on 16 vCPUs (AMD EPYC).", "a crystal's HSE06 single point in VASP, after one in r²SCAN+rVV10 (12 atoms): 583 s on 32 vCPUs (AMD EPYC).", "a molecule's r²SCAN+rVV10 relaxation in VASP, and its single points in the other functionals (2 atoms): 239 s on 16 vCPUs (AMD EPYC)."]}